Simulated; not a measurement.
{"formula": "K3UNb2O9", "space_group": "P-3m1", "property": "magnetic ordering temperature, exchange couplings and magnons", "method": {"name": "r²SCAN+U (U = 1 eV on uranium) fit to collinear orders' energies, with a classical Monte Carlo", "program": "The DFT code and UppASD 6.0.2", "known_error": "Our tests had too few crystals with such spins to give its error."}, "notes": ["These values belong to the calculated collinear order, which may well not be the real one, and another order would have others.", "The couplings are from the energies of collinear orders, with the relaxed crystal held. 6 runs were made, in cells of up to 30 atoms. The k-meshes have 24 to 36 points.", "The Curie–Weiss temperature is much rougher than an ordering temperature, and can have the wrong sign where couplings compete.", "With the same couplings, quantum spins S would have mean-field and Curie–Weiss temperatures (S + 1)/S times as large as these classical ones.", "With a U the couplings and magnons may still be too strong. Classical spins order too low, which can hide that in the temperature.", "The remaining notes are on the crystal's structure and ground state.", "The ground state's moments on uranium are the spins alone, without the orbital moments that spin–orbit coupling brings. The real moments on uranium, and their order, may be quite different, or they may vanish.", "In our tests on UO₂, CeO₂ and CeF₃, the gap in r²SCAN+U was about 1 to 3 eV too narrow (against the measured gaps in Chen and Kaltsoyannis, J. Phys. Chem. C 126, 11426, 2022; Lukens et al., Chemical Science, 2023; and Itoh et al., Journal of Luminescence, 2009).", "With spin–orbit coupling a gap in r²SCAN+U is usually too narrow, so it needn't be nearer the real one than the gap without.", "r²SCAN+U can choose the wrong magnetic order, or give one to a crystal that really has none."], "caution": "Some of these results are doubtful; see the notes after them.", "values": {"curie_temperature_K": null}, "structure": {"cell": {"a": 5.793, "c": 7.115}, "sites": [["K", "1a", 0, 0, 0], ["K", "2d", "1/3", "2/3", 0.3308], ["U", "1b", 0, 0, 0.5], ["Nb", "2d", "1/3", "2/3", 0.8428], ["O", "3e", 0.5, 0, 0], ["O", "6i", 0.1735, 0.8265, 0.6775]], "relaxed_in": "r²SCAN+U (U = 1 eV on uranium)", "starting_structure": "a calculated one from the Alexandria database"}, "ground_state": {"method": "r²SCAN+U", "program": "dft", "energy_above_hull_meV_per_atom": 19, "magnetic_order": "ferromagnetic", "kind_of_order_is_decided_in_this_method": false}, "notes_on_the_results": {"notes": ["Because of the f moments of U, none of the figures below is given as a value.", "They are fitted to E = −Σ J e·e over pairs of unit vectors, so a positive J favours parallel spins. There are 3 couplings, out to 9.2 Å, which take in those of longer bonds. They have as many terms as there are energies, so nothing tests the fit. The spins are U 1.0 μB, by the orders' net moments. Spin–orbit coupling is left out, and the functional describes the f moments of U badly, so what follows may be far from the truth. One of the orders lies 0.16 meV per spin below the calculated order.", "The chief couplings in meV, each with the first atom's number of such neighbours: U–U −0.02 (6 at 5.79 Å), −0.02 (2 at 7.11 Å), −0.01 (12 at 9.17 Å).", "All of one atom's couplings add up to: U −0.27 meV.", "Cooled in UppASD, the model ends in a spiral with a period of about 8.7 Å, 0.17 meV per spin below this order. In that state the U–U pairs at 5.79 Å that are parallel in this order have a mean cosine of −0.50, and the U–U pairs at 9.17 Å that are parallel in this order have a mean cosine of −0.50.", "In a classical Monte Carlo (UppASD) the cooled state orders at 0.14 K, against 0.30 K in mean field. That state isn't the collinear order that was calculated. The order's stiffness depends on distant couplings, which stand in for all longer ones, so the Monte Carlo's figure is rough. The Curie–Weiss temperature is −1.0 K for these classical spins.", "The remaining notes are on the crystal's structure and ground state.", "The magnetic order is undecided, since the lowest states are too close to rank with confidence."]}, "run_times": {"this_property": ["r²SCAN+U single point, 4 runs (30 atoms, 24 k-points, spin-polarised): 17 to 30 s each on 16 vCPUs (Intel Xeon), summing to 94 s.", "r²SCAN+U single point, 2 runs (30 atoms, 36 k-points, spin-polarised): 46 to 62 s each on 4 vCPUs (Intel Xeon).", "UppASD, classical Heisenberg Monte Carlo temperature scan with the model's ground state (1 spin and 10 couplings per cell, supercells of some thousands of spins): 33 s on 16 vCPUs (AMD EPYC).", "Together these used 41 vCPU-minutes."]}}